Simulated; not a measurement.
{"formula": "MnPd3Ga", "space_group": "C2/c", "property": "Bader charges", "method": {"name": "r²SCAN, with Bader's analysis of the density", "program": "our DFT code", "known_error": "In our tests on over 100 crystals, our DFT code's and VASP's mean charges of an element differed by 0.01 e in the median, and by about 0.3 e at most, in perchlorates, where our DFT code's match a calculation with all the electrons."}, "notes": ["Sites are numbered by element in the order of the structure's list, and are given only where an element's atoms differ by 0.05 e or more.", "A Bader charge is not an oxidation state: in a salt it's usually smaller, and in an alloy it also counts how the atoms share the space.", "Our own script averages the atoms' charges, and gives any maximum of the density on a bond between two like atoms of a non-metal or metalloid to those atoms.", "Electrons between the atoms, as in an electride, count as an atom's unless the density has a maximum there.", "The remaining notes are on the crystal's structure and ground state.", "r²SCAN can give a metal moments that are too large, or that the real one lacks, and can choose the wrong order."], "caution": "The crystal's structure or ground state is in some doubt; see the notes after the results.", "values": {"mean_charges_e": {"Mn": 0.92, "Pd": -0.49, "Ga": 0.54}, "charges_of_unlike_sites_e": {"Pd1": -0.43, "Pd2": -0.59, "Pd3": -0.44}, "mean_basin_volumes_Å3": {"Mn": 10.6, "Pd": 16.9, "Ga": 12.2}}, "structure": {"cell": {"a": 4.441, "b": 15.085, "c": 4.441, "beta": 99.07}, "sites": [["Mn", "4e", 0, 0.1486, 0.25], ["Pd", "4e", 0, 0.5582, 0.25], ["Pd", "4e", 0, 0.7497, 0.25], ["Pd", "4e", 0, 0.9415, 0.25], ["Ga", "4e", 0, 0.3546, 0.25]], "relaxed_in": "r²SCAN", "starting_structure": "a calculated one from the Alexandria database"}, "ground_state": {"method": "r²SCAN", "program": "our DFT code", "energy_above_hull_meV_per_atom": 54, "magnetic_order": "antiferromagnetic"}, "notes_on_the_results": {"notes": ["The remaining notes are on the crystal's structure and ground state.", "In its magnetic order, a distortion strains the crystal by up to 0.2% and shifts atoms by up to 0.01 Å, which is averaged out in the structure that is given."]}, "run_times": {"this_property": ["Our DFT code, r²SCAN single point with Bader charges (20 atoms, 336 k-points, spin-polarised): 4.2 min on 16 vCPUs (AMD EPYC)."]}}